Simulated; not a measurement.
{"formula": "Lu2ZrO5", "space_group": "Cmcm", "property": "lattice thermal conductivity", "of": {"temperature_K": 600}, "method": {"name": "the phonons' Boltzmann equation with three-phonon, four-phonon and isotope scattering, and wave-like tunnelling between branches, on forces from r²SCAN", "program": "The DFT code, phono3py 4.13 and FourPhonon 1.3, with our own scripts for the force constants", "known_error": "In our test of r²SCAN near 300 K on 44 crystals that are bonded in three dimensions, it lay typically 13% above single crystals' measured values and 50% above polycrystals', and one in ten was off by a factor of 2."}, "notes": ["The crystal is taken as perfectly ordered, and any mixing of its elements on one kind of site, as in a solid solution, would usually lower the conductivity, and greatly if their masses differ widely.", "The conductivity is a mean over directions, for the perfect lattice as it is at 0 K, whether or not that survives to this temperature.", "The force constants were fitted to the forces in 86 randomly displaced supercells, with Born charges found by perturbation theory with r²SCAN.", "The strongest bonds set the cubic forces' share, which says little of a loosely held atom.", "The carriers' medians are weighted by the heat that each mode carries, and that of the free path needn't be the product of the other two. These medians follow whichever modes still carry the heat, so more scattering can raise them.", "Branches are counted from the lowest at each wavevector.", "The phonons' mesh has 550 wavevectors, and a listed mode's share of the heat is that of all its equivalent wavevectors together. The modes nearest Γ also stand for the longer waves that the mesh misses, so their shares, and those of the lowest frequencies, depend on the mesh.", "Tunnelling between branches is in the conductivity, and is left out of the shares of the heat and of the medians.", "The grains' walls are taken to scatter every phonon. The values by axis within one grain have the bulk crystal's tunnelling.", "Wavevectors q are in the reciprocal axes of the conventional cell. After ≡ comes the shortest equivalent one.", "The remaining notes are on the crystal's structure and ground state.", "The gap in r²SCAN is typically 20 to 30% too narrow, by our tests."], "structure": {"cell": {"a": 4.059, "b": 10.937, "c": 10.772}, "sites": [["Lu", "8f", 0, 0.1397, 0.0641], ["Zr", "4c", 0, 0.8201, 0.25], ["O", "4c", 0, 0.2556, 0.25], ["O", "8f", 0, 0.0481, 0.6182], ["O", "8f", 0, 0.2948, 0.5828]], "relaxed_in": "r²SCAN", "starting_structure": "a calculated one, made by putting other elements into a structure from the Materials Project or the Crystallography Open Database and relaxing it with the learned potential PET-OMat"}, "values": {"conductivity_W_per_m_K": 5.6, "conductivity_by_axis_W_per_m_K": {"a": 6.0, "b": 4.2, "c": 6.5}, "isotopically_pure_conductivity_W_per_m_K": 5.6, "conductivity_in_100_nm_grains_W_per_m_K": 3.8, "conductivity_by_axis_within_one_100_nm_grain_W_per_m_K": {"a": 4.4, "b": 2.8, "c": 4.2}, "frequency_below_which_heat_is_carried_in_100_nm_grains_cm-1": {"50%": 72, "90%": 295}, "percent_of_heat_by_the_lowest_three_branches_in_100_nm_grains": 58, "lattice_thermal_diffusivity_mm2_per_s": 2.2, "isochoric_heat_capacity_MJ_per_m3_K": 2.59, "heat_carriers": {"median_free_path_nm": 36, "median_speed_km_per_s": 2.8, "median_lifetime_ps": 11, "percent_of_heat_capacity_that_carries_half_the_heat": 0.85}, "frequency_below_which_heat_is_carried_cm-1": {"50%": 55, "90%": 194}, "percent_of_heat_by_frequency_cm-1": {"0 to 50": 44, "50 to 100": 36, "100 to 150": 7, "150 to 200": 4, "200 to 250": 2, "250 to 300": 1, "300 to 350": 1, "350 to 400": 2, "over 400": 4}, "percent_of_heat_by_branch": {"1": 29, "2": 25, "3": 17, "4": 5, "5": 4, "6": 1, "7 to 48": 18}, "modes_that_carry_the_most_heat": [{"branch": 2, "at": "q = (0, 0, 1/5)", "equivalent_wavevectors": 2, "frequency_cm-1": 20, "speed_km_per_s": 3.1, "lifetime_ps": 180, "percent_of_heat": 3.8}, {"branch": 1, "at": "q = (0, 1/5, 1/5)", "equivalent_wavevectors": 4, "frequency_cm-1": 22, "speed_km_per_s": 2.9, "lifetime_ps": 98, "percent_of_heat": 3.0}, {"branch": 2, "at": "q = (0, 1/5, 1/5)", "equivalent_wavevectors": 4, "frequency_cm-1": 30, "speed_km_per_s": 3.3, "lifetime_ps": 68, "percent_of_heat": 2.8}, {"branch": 2, "at": "q = (1/11, 0, 0)", "equivalent_wavevectors": 2, "frequency_cm-1": 23, "speed_km_per_s": 3.0, "lifetime_ps": 110, "percent_of_heat": 2.7}, {"branch": 3, "at": "q = (0, 1/5, 0)", "equivalent_wavevectors": 2, "frequency_cm-1": 37, "speed_km_per_s": 6.1, "lifetime_ps": 30, "percent_of_heat": 2.2}, {"branch": 2, "at": "q = (1/11, 1/5, 1/5)", "equivalent_wavevectors": 8, "frequency_cm-1": 35, "speed_km_per_s": 3.0, "lifetime_ps": 26, "percent_of_heat": 1.6}, {"branch": 1, "at": "q = (1/11, 0, 0)", "equivalent_wavevectors": 2, "frequency_cm-1": 13, "speed_km_per_s": 2.0, "lifetime_ps": 150, "percent_of_heat": 1.6}, {"branch": 3, "at": "q = (1/11, 1/5, 1/5)", "equivalent_wavevectors": 8, "frequency_cm-1": 63, "speed_km_per_s": 5.2, "lifetime_ps": 8.3, "percent_of_heat": 1.6}], "heat_capacity_weighted_anharmonic_linewidth_percent_of_frequency": 4.0, "cubic_forces_at_classical_thermal_displacements_percent_of_harmonic": 20, "four_phonon_percent_of_heat_carrying_phonons_scattering": 10, "tunnelling_percent_of_conductivity": 8}, "ground_state": {"method": "r²SCAN", "program": "dft", "energy_above_hull_meV_per_atom": 37, "magnetic_order": "none"}, "notes_on_the_results": {"notes": ["The conductivity would be 12% higher without four-phonon scattering, and 1% lower in the relaxation-time approximation.", "Our own correction for the longest sound waves, which phono3py's mesh samples poorly, gives 12% of the conductivity.", "Tunnelling isn't calculated again for the mean values without four-phonon scattering, with one isotope of each element and in grains, but is held at 0.44 W/(m K).", "By the fitted force constants, the lowest optical mode at Γ is 83 cm⁻¹, moving the atoms mostly along a, with 90% of its kinetic energy on Lu; and the lowest mode of the waves that double the cell, at the zone-boundary point q = (1, 0, 0) ≡ (0, 1, 0), is 35 cm⁻¹, moving the atoms mostly along a, with 70% of its kinetic energy on Lu, 18% on Zr and 12% on O. Under 40 cm⁻¹ the fit can be off by tens of cm⁻¹, and can hide a weak instability.", "A separate calculation of its harmonic spectrum, by frozen waves, found no imaginary mode at its own wavevectors."]}, "run_times": {"this_property": ["Drawing of randomly displaced supercells: 1 s on 4 vCPUs (AMD EPYC).", "r²SCAN single point, 14 runs: from 14 s (64 atoms, 2 k-points) to 45 s (64 atoms, 3 k-points) on 4 vCPUs (AMD EPYC), summing to 6.5 min.", "r²SCAN single point, 76 runs: from 10 s (48 atoms, 2×2×2 k-mesh) to 53 s (80 atoms, 6 k-points) on 16 vCPUs (AMD EPYC), summing to 25 min.", "r²SCAN DFPT permittivity and Born charges with their ground state (16 atoms, 48 k-points, further k-points of its own for the field's response): 57 s on 4 vCPUs (AMD EPYC 7R43).", "phono3py and FourPhonon, phonon Boltzmann transport with three-phonon scattering and randomly sampled four-phonon processes, after a fit of force constants to given forces (16 atoms, 550 three-phonon q-points): 3.4 min on 16 vCPUs (Intel Xeon).", "Together these used 8.1 vCPU-hours."]}}